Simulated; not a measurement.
{"formula": "Cs4In3PuBr12", "space_group": "Im-3m", "property": "relaxed structure and formation energy", "method": {"name": "r²SCAN+U (U = 1 eV on Pu)", "program": "dft", "known_error": "On 18 oxides and halides of Np and Pu in our tests, each left out of the fit of its elements' energies, it missed measured formation enthalpies by 0.04 eV per atom on average, but, partly against estimated enthalpies, it put some halides 0.05 to 0.27 too low."}, "notes": ["A learned potential took the relaxation's first steps, and DFT finished it. No distortion of lower symmetry was looked for, except any that an order of spins or orbitals brings, so the crystal may be unstable against one.", "The hull is built from a list of measured and predicted phases of these elements, in the same method. Most of those were relaxed by a learned potential and then loosely by DFT, which in a few left the potential's cell as it was.", "The energies of the metals with a U, and of O₂, F₂ and Cl₂, each have a shift that is fitted to measured formation enthalpies.", "The density takes Pu's mass number as 244.", "The states at the Fermi level are averaged over about 0.1 eV.", "A label such as Br1 counts that element's sites, in the structure's order.", "The formation energy is relative to bcc Cs, tetragonal In, Pu's fitted energy and solid Br₂.", "Our list of phases has no other structure of this formula, so none was compared.", "The moments on plutonium are the spins alone, without the orbital moment, which opposes the spin and is usually as large or larger. The real moments on plutonium, and their order, may be quite different, and in many such metals they vanish. With five 5f electrons plutonium's real moment is about 1 μB at most, and with six it is zero, so a larger spin here doesn't mean a larger real moment.", "Plutonium has no stable isotope, so this crystal is radioactive.", "r²SCAN+U can choose the wrong magnetic order, or give one to a crystal that really has none."], "caution": "Some of these results are doubtful; see the notes after them.", "structure": {"cell": {"a": 11.623}, "sites": [["Cs", "8c", 0.25, 0.25, 0.25], ["In", "6b", 0, 0.5, 0.5], ["Pu", "2a", 0, 0, 0], ["Br", "12d", 0.25, 0, 0.5], ["Br", "12e", 0.2444, 0, 0]], "relaxed_in": "r²SCAN+U (U = 1 eV on Pu)", "before_relaxation": {"source": "a calculated one from the Alexandria database", "space_group": "Im-3m", "cell": {"a": 11.727}, "sites": [["Cs", "8c", 0.25, 0.25, 0.25], ["In", "6b", 0, 0.5, 0.5], ["Pu", "2a", 0, 0, 0], ["Br", "12d", 0.25, 0, 0.5], ["Br", "12e", 0.243, 0, 0]]}}, "values": {"formation_energy_eV_per_atom": -1.581, "energy_above_hull_meV_per_atom": 48, "band_gap_eV": 0.0, "states_at_fermi_level_per_eV_per_atom": 0.08, "unenhanced_sommerfeld_coefficient_mJ_per_K2_per_mol_of_atoms": 0.19, "density_g_per_cm3": 4.4, "volume_Å3_per_atom": 39.25, "magnetic_order": "antiferromagnetic", "kind_of_order_is_decided_in_this_method": false, "net_moment_μB_per_formula_unit": 0.0, "dimensions_of_bonding": 3, "is_polar": false, "nearest_neighbours_Å": {"Pu–Br": 2.84, "In–Br": 2.91, "Cs–Br": 4.11}, "neighbours": {"Cs": "12 Br at 4.11 Å [CsBr₁₂ cuboctahedron]", "In": "6 Br (4 at 2.91 and 2 at 2.97 Å) [InBr₆ octahedron]", "Pu": "6 Br at 2.84 Å [PuBr₆ octahedron]", "Br1": "2 In at 2.91 Å (180° apart) and 4 Cs at 4.11 Å", "Br2": "1 Pu at 2.84 Å, 1 In at 2.97 Å and 4 Cs at 4.11 Å"}, "lowest_mixture_of_other_formulas": [{"formula": "CsInBr3", "space_group": "P-3", "share_of_atoms": 0.5, "formation_energy_eV_per_atom": -1.446, "structure_is_by_analogy": true}, {"formula": "Cs3PuBr6", "space_group": "P2_1/c", "share_of_atoms": 0.3, "formation_energy_eV_per_atom": -2.081, "structure_is_by_analogy": true}, {"formula": "InBr", "space_group": "Cmcm", "share_of_atoms": 0.1, "formation_energy_eV_per_atom": -0.765, "structure_is_from": "the Materials Project"}, {"formula": "CsPu2Br7", "space_group": "Pnma", "share_of_atoms": 0.1, "formation_energy_eV_per_atom": -2.049, "structure_is_by_analogy": true}], "energy_above_that_mixture_meV_per_atom": 48}, "notes_on_the_results": {"notes": ["Through its 6 Br, In shares corners with 4 In (In–Br–In 180°) and 2 Pu. Through its 6 Br, Pu shares corners with 6 In. That count leaves out Cs.", "The magnetic order is undecided, since the lowest states are too close to rank with confidence.", "An order of the f orbitals shifts atoms by up to 0.02 Å, which is averaged out in the structure that is given. Before that averaging, Pu has 6 Br (4 at 2.83 and 2 at 2.86 Å).", "Occupations of the f shells' natural orbitals, out of 1 for each spin, with U = 1 eV on Pu: Pu, majority 1.00, 0.99 × 4, 0.10 × 2 and minority 0.04 × 3, 0.02 × 3, 0.00. These 5f orbitals are found without spin–orbit coupling, which would mix them, so the real states are combinations of them.", "The electrons with a U may settle in several states, and this is the lowest that a search found in this cell. The orbitals with a U have less symmetry than the starting structure, and the atoms were free to follow.", "A further run with spin–orbit coupling didn't finish.", "The crystal comes out as a metal with its U, which suits insulators: a U favours moments, and an order of charges or orbitals that would open a gap can be missed."]}, "run_times": {"relaxation_and_ground_state": ["The learned potential PET-OMat, first guess at the structure, which DFT may not use (20 atoms): 7 s on 4 vCPUs (Intel Xeon).", "r²SCAN+U single point, 12 runs (spin-polarised): from 68 s (20 atoms, 3×3×3 k-mesh, light settings) to 3.4 min (40 atoms, 4 k-points, light settings) on 4 vCPUs (Intel Xeon), summing to 23 min.", "r²SCAN+U single point, 4 runs (spin-polarised, light settings): from 18 s (20 atoms, 3×3×3 k-mesh) to 55 s (40 atoms, 16 k-points) on 16 vCPUs (Intel Xeon), summing to 2.5 min.", "r²SCAN+U search for the lowest filling of the orbitals, 3 runs (spin-polarised, light settings): from 89 s (40 atoms, 3 k-points) to 11 min (20 atoms, 4 k-points) on 4 vCPUs (Intel Xeon), summing to 17 min.", "r²SCAN+U relaxation, 7 runs (spin-polarised): from 75 s (20 atoms, 4×4×4 k-mesh, 2 steps) to 19 min (40 atoms, 96 k-points, 2 steps) on 16 vCPUs (Intel Xeon), summing to 50 min.", "r²SCAN+U single point with band energies (40 atoms, 96 k-points, bands at 54 k-points, spin-polarised): 6.0 min on 32 vCPUs (Intel Xeon).", "r²SCAN+U single point with density of states (40 atoms, 16 k-points, 128-point k-mesh for the density of states, spin-polarised): 13 min on 16 vCPUs (Intel Xeon).", "r²SCAN+U+SOC single point with density of states, out of memory (40 atoms, 16 k-points, 128-point k-mesh for the density of states): 13 min on 32 vCPUs (Intel Xeon).", "Together these used 31 vCPU-hours."]}}